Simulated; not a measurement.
{"formula": "RbIO2F2", "space_group": "Pca2_1", "property": "effective masses", "method": {"name": "r²SCAN without spin–orbit coupling or phonons, as the bare bands' conductivity masses, averaged over each edge's carriers at 300 K", "program": "The DFT code and BoltzTraP2 26.3.1", "known_error": "We have no test on bands as narrow as its holes', whose masses depend strongly on the functional, and whose real carriers often hop as small polarons, while in our tests the electrons' masses of 12 semiconductors were 8% off HSE06's."}, "notes": ["A carrier's mass is the harmonic mean over directions.", "The distance to the next band is the least at one k-point, among the states within 0.1 eV of the edge.", "Spin–orbit coupling on its heavy atoms can change the masses markedly.", "Values are capped at 50 mₑ. A heavier mass is only rough, and the interpolation's noise can make it far too light.", "Coordinates of k are in the reciprocal axes of the conventional cell.", "The remaining notes are on the crystal's structure and ground state.", "The gap of a halide in r²SCAN is typically 25 to 35% too narrow, by our tests.", "With spin–orbit coupling a gap in r²SCAN is usually too narrow, so it needn't be nearer the real one than the gap without."], "caution": "Some of these results are doubtful; see the notes after them.", "structure": {"cell": {"a": 8.529, "b": 6.189, "c": 8.615}, "sites": [["Rb", "4a", 0.2096, 0.0343, 0], ["I", "4a", 0.0046, 0.4452, 0.2792], ["O", "4a", 0.034, 0.6335, 0.9747], ["O", "4a", 0.2028, 0.3569, 0.2571], ["F", "4a", 0.0692, 0.852, 0.7052], ["F", "4a", 0.0725, 0.7412, 0.3491]], "relaxed_in": "r²SCAN", "starting_structure": "a calculated one from the Materials Project"}, "values": {"electron_mass_mₑ": 1.6, "electron_masses_by_direction_mₑ": {"along a": 1.0, "along c": 1.6, "along b": 4.7}, "electron_density_of_states_mass_mₑ": 2.7, "effective_density_of_conduction_states_at_300_K_per_cm3": 1.1e+20, "conduction_bottom_at": "zone-boundary point k = (0, 0.5, 0)", "distance_to_the_next_conduction_band_eV": 0.0, "hole_mass_mₑ": 4.1, "hole_masses_by_direction_mₑ": {"along c": 1.7, "along a": 7.2, "along b": "over 50"}, "hole_density_of_states_mass_mₑ": 10, "effective_density_of_valence_states_at_300_K_per_cm3": 7.9e+20, "valence_top_at": "near k = (0.25, 0.5, 0)", "distance_to_the_next_valence_band_eV": 0.0}, "ground_state": {"method": "r²SCAN", "program": "dft", "energy_above_hull_meV_per_atom": 0, "magnetic_order": "none"}, "notes_on_the_results": {"notes": ["Holes, whose edge lies at a point near k = (0.25, 0.5, 0): 1.68 mₑ along c, 7.20 along a and over 1100 along b, with a harmonic mean of 4.09. Their density-of-states mass, with all bands and valleys, is 9.97 mₑ. At the edge's own wavevector, the next band lies 0.10 eV lower. Among the states within 0.1 eV of the edge, that vertical distance falls to zero.", "HSE06 puts the valence top at zone-boundary point k = (0, 0.5, 0), so the holes' masses may differ from these."]}, "run_times": {"this_property": ["r²SCAN single point with band energies, 5 runs (24 atoms, 24 k-points): from 20 s (bands at 30 k-points) to 78 s (bands at 254 k-points) on 16 vCPUs (AMD EPYC), summing to 4.8 min.", "BoltzTraP2, band interpolation and Boltzmann transport (24 atoms, 11 bands, 434 irreducible k-points): 4 s on 4 vCPUs (Intel Xeon).", "Together these used 77 vCPU-minutes."]}}